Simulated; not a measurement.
{"formula": "VMo14Cr", "space_group": "P4/mmm", "property": "orbital make-up of the electronic states", "method": {"name": "r²SCAN, with Löwdin's projections of the states", "program": "our DFT code", "known_error": "In our tests on 61 crystals, our DFT code and VASP agreed within 0.05 eV on a centre and 1 point on a share nine times in ten, but another choice of orbitals often changes a share by 10 to 60% of itself, and typically moves a centre by 0.1 eV, or by 0.3 for an early metal's d and 0.7 for a metal's p."}, "notes": ["Our DFT code projects the states on free atoms' orbitals, made orthogonal by Löwdin's method, and our own script averages over energy, so counts and shares are approximate.", "A shell's centre is the mean energy of the middle 80% of its filled states, over all its element's atoms, and its marks are the means around their 10% and 90% points. Its count includes its share of the bonds, so a formally empty shell has one too.", "Energies are from the Fermi level, and states are counted down to −17 eV. A shell may have gaps between its marks, so its centre is a mean and needn't be a level. Weight in a distant band can pull a mark far out, and the centre too.", "Densities of states are of both spins, and are converged to about 5%, except beside narrow peaks and in dips. Those at the Fermi level are averaged over about 0.1 eV, so beside a steep edge they take in its tail.", "The rest of the states lies in shells that aren't named, such as most elements' outer s, or in no orbital, as between the atoms. Most metals' empty p shells aren't projected on, so their neighbours' counts and shares take in part of that weight.", "The remaining notes are on the crystal's structure and ground state.", "r²SCAN puts the magnetic metals Cr, Fe and Co too low in energy beside many of their compounds, so one that has been made can seem unstable, most of all where that element is among its competing phases."], "structure": {"cell": {"a": 6.247, "c": 6.249}, "sites": [["V", "1a", 0, 0, 0], ["Mo", "1b", 0, 0, 0.5], ["Mo", "1d", 0.5, 0.5, 0.5], ["Mo", "2e", 0, 0.5, 0.5], ["Mo", "2f", 0, 0.5, 0], ["Mo", "8r", 0.2507, 0.2507, 0.2468], ["Cr", "1c", 0.5, 0.5, 0]], "relaxed_in": "r²SCAN", "starting_structure": "a calculated one from the Alexandria database"}, "values": {"filled_shells": {"V 3d": {"electrons_per_atom": 3.8, "centre_eV": -1.97, "lower_mark_eV": -4.0, "upper_mark_eV": -0.6}, "Mo 4d": {"electrons_per_atom": 5.2, "centre_eV": -2.89, "lower_mark_eV": -4.7, "upper_mark_eV": -1.1}, "Cr 3d": {"electrons_per_atom": 5.1, "centre_eV": -2.08, "lower_mark_eV": -4.0, "upper_mark_eV": -0.7}}, "states_at_the_fermi_level_per_eV_per_atom": 0.48, "mean_states_per_eV_per_atom_in_ranges_from_the_fermi_level": {"−1.5 to 0 eV": 0.75, "−0.3 to 0 eV": 0.54, "0 to 0.3 eV": 0.49, "0 to 1.5 eV": 1.0}, "shares_at_the_fermi_level_percent": {"Mo 4d": 70, "Cr 3d": 9, "V 3d": 8, "the rest": 13}, "states_at_the_fermi_level_per_eV_per_atom_of_its_element": {"V 3d": 0.61, "Mo 4d": 0.38, "Cr 3d": 0.72}}, "ground_state": {"method": "r²SCAN", "program": "our DFT code", "energy_above_hull_meV_per_atom": 36, "magnetic_order": "none"}, "notes_on_the_results": {"notes": ["Within 1.5 eV of the Fermi level the density of states, per eV and atom and averaged over about 0.1 eV, is highest (1.57) at the lower end of that range. Within 1.5 eV of the Fermi level it is lowest (0.45) at −0.45 eV."]}, "run_times": {"this_property": ["Our DFT code, r²SCAN single point with density of states (16 atoms, 6×6×6 k-mesh, 11×11×11 k-mesh for the density of states): 33 s on 16 vCPUs (AMD EPYC)."]}}